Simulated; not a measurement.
{"series": "a proton's hop in amorphous Al₂O₃, towards the channel's middle, in a stack of amorphous Al₂O₃ on SnO(001), by its depth at interface 2, SnO(001) over amorphous Al₂O₃", "what_changes": "its depth, and with it the local bonds and strain, which differ from site to site", "about": "These values are gathered from the members' own records, and the series may have further members that aren't given here. A pair of members is compared in the methods that have both. The methods disagree on it if two put it in opposite orders, each by more than any stated margin, and it's otherwise too close to tell if one is within that margin. Signs are counted likewise. A percentage is null where the mean size is within the margin. Agreement between methods doesn't show that they're right.", "quantities": [{"quantity": "the barrier from the start, in eV", "methods_and_checks": ["Plane-wave PAW DFT, with waves that fade out about a cutoff of 510 eV and end at 561, the one k-point (¼, ¼, ¼) and 0.01 eV of Gaussian smearing. A learned potential proposed each route, and r²SCAN and HSE06 each relaxed its ends and its elastic band, unless a member's note says otherwise. The other hybrids are single points on HSE06's path, and the other functionals on r²SCAN's. Each member has its own lowest route, so the partner atoms can differ, as well as what the series changes. A route has a start and an end. Each is this route's own local minimum, with the reactants or the products side by side, and their lowest form can lie well under it. In this stack r²SCAN has rVV10 and HSE06 has D3(BJ), and the others have no dispersion. Against 10 measured activation energies of H₂'s reaction with dangling bonds and of the H's loss, with zero-point terms, HSE06 was 0.35 eV off on average (16% of their size). That missed our marks, but beat predicting no change between like cases. The others' mean misses were: HISS 0.36 eV (17%), r²SCAN 0.39 eV (18%). At the Si and Ge of a channel, its barriers counted from H₂ in the gas were on average 0.33 eV too low (21%), and its energies to free an H atom 0.48 eV too high (18%). Some of the measured barriers count from H₂ dissolved in the oxide, which could move that first error by 0.1 eV (6%) either way. Those are all in Si, SiGe, SiC or SiO₂, and no other material's, passivant's or step's energy was checked."], "members": [{"member": "at a depth of 1.5 Å (O182, which was bonded to three Al)", "HSE06": 1.61, "HISS": 1.76, "r²SCAN": 1.55}, {"member": "at a depth of 2.6 Å (O202, which was bonded to three Al)", "HSE06": 0.04, "HISS": 0.07, "r²SCAN": 0.03}, {"member": "at a depth of 3.8 Å (O183, which was bonded to three Al)", "note": "In HSE06 the program warned that an end may lie above its minimum, which would make the barrier from it too low. In HSE06 the path dips at least 0.09 eV under its end on that side of the top, so the barrier from that dip is higher. The two paths differ in whether Al101–O190 changes, so some of the functionals' spread may come from that.", "HSE06": 0.93, "HISS": 1.02, "r²SCAN": 1.05}, {"member": "at a depth of 6.1 Å (O155, which was bonded to three Al)", "HSE06": 0.21, "HISS": 0.22, "r²SCAN": 0.21}], "agreement": {"margin": 0.05, "all methods": {"on_each_member's_sign": {"agree": 3, "disagree": 0, "too_close_to_tell": 1}, "on_each_pair's_order": {"agree": 6, "disagree": 0}}, "HISS against HSE06": {"on_each_member's_sign": {"agree": 3, "disagree": 0, "too_close_to_tell": 1}, "on_each_pair's_order": {"agree": 6, "disagree": 0}, "mean_difference": 0.07, "mean_absolute_difference_as_percent_of_the_mean_size": 10.0, "mean_absolute_difference_in_changes_between_members_as_percent_of_their_mean_size": 8.8}, "r²SCAN against HSE06": {"on_each_member's_sign": {"agree": 3, "disagree": 0, "too_close_to_tell": 1}, "on_each_pair's_order": {"agree": 6, "disagree": 0}, "mean_difference": 0.0125, "mean_absolute_difference_as_percent_of_the_mean_size": 6.8, "mean_absolute_difference_in_changes_between_members_as_percent_of_their_mean_size": 10.1}}}, {"quantity": "the reverse barrier, in eV", "methods_and_checks": ["Plane-wave PAW DFT, with waves that fade out about a cutoff of 510 eV and end at 561, the one k-point (¼, ¼, ¼) and 0.01 eV of Gaussian smearing. A learned potential proposed each route, and r²SCAN and HSE06 each relaxed its ends and its elastic band, unless a member's note says otherwise. The other hybrids are single points on HSE06's path, and the other functionals on r²SCAN's. Each member has its own lowest route, so the partner atoms can differ, as well as what the series changes. A route has a start and an end. Each is this route's own local minimum, with the reactants or the products side by side, and their lowest form can lie well under it. In this stack r²SCAN has rVV10 and HSE06 has D3(BJ), and the others have no dispersion. Against 10 measured activation energies of H₂'s reaction with dangling bonds and of the H's loss, with zero-point terms, HSE06 was 0.35 eV off on average (16% of their size). That missed our marks, but beat predicting no change between like cases. The others' mean misses were: HISS 0.36 eV (17%), r²SCAN 0.39 eV (18%). At the Si and Ge of a channel, its barriers counted from H₂ in the gas were on average 0.33 eV too low (21%), and its energies to free an H atom 0.48 eV too high (18%). Some of the measured barriers count from H₂ dissolved in the oxide, which could move that first error by 0.1 eV (6%) either way. Those are all in Si, SiGe, SiC or SiO₂, and no other material's, passivant's or step's energy was checked."], "members": [{"member": "at a depth of 1.5 Å (O182, which was bonded to three Al)", "HSE06": 1.78, "HISS": 1.93, "r²SCAN": 1.7}, {"member": "at a depth of 2.6 Å (O202, which was bonded to three Al)", "HSE06": 1.2, "HISS": 1.28, "r²SCAN": 1.18}, {"member": "at a depth of 3.8 Å (O183, which was bonded to three Al)", "note": "In HSE06 the program warned that an end may lie above its minimum, which would make the barrier from it too low. In HSE06 the path dips at least 0.09 eV under its end on that side of the top, so the barrier from that dip is higher. The two paths differ in whether Al101–O190 changes, so some of the functionals' spread may come from that.", "HSE06": 1.13, "HISS": 1.19, "r²SCAN": 1.34}, {"member": "at a depth of 6.1 Å (O155, which was bonded to three Al)", "HSE06": 0.93, "HISS": 0.99, "r²SCAN": 0.93}], "agreement": {"margin": 0.05, "all methods": {"on_each_member's_sign": {"agree": 4, "disagree": 0}, "on_each_pair's_order": {"agree": 5, "disagree": 1}}, "HISS against HSE06": {"on_each_member's_sign": {"agree": 4, "disagree": 0}, "on_each_pair's_order": {"agree": 6, "disagree": 0}, "mean_difference": 0.0875, "mean_absolute_difference_as_percent_of_the_mean_size": 6.9, "mean_absolute_difference_in_changes_between_members_as_percent_of_their_mean_size": 11.1}, "r²SCAN against HSE06": {"on_each_member's_sign": {"agree": 4, "disagree": 0}, "on_each_pair's_order": {"agree": 5, "disagree": 1}, "mean_difference": 0.0275, "mean_absolute_difference_as_percent_of_the_mean_size": 6.2, "mean_absolute_difference_in_changes_between_members_as_percent_of_their_mean_size": 34.0}}}, {"quantity": "the reaction energy, in eV", "methods_and_checks": ["Plane-wave PAW DFT, with waves that fade out about a cutoff of 510 eV and end at 561, the one k-point (¼, ¼, ¼) and 0.01 eV of Gaussian smearing. A learned potential proposed each route, and r²SCAN and HSE06 each relaxed its ends and its elastic band, unless a member's note says otherwise. The other hybrids are single points on HSE06's path, and the other functionals on r²SCAN's. Each member has its own lowest route, so the partner atoms can differ, as well as what the series changes. A route has a start and an end. Each is this route's own local minimum, with the reactants or the products side by side, and their lowest form can lie well under it. In this stack r²SCAN has rVV10 and HSE06 has D3(BJ), and the others have no dispersion. Against 10 measured activation energies of H₂'s reaction with dangling bonds and of the H's loss, with zero-point terms, HSE06 was 0.35 eV off on average (16% of their size). That missed our marks, but beat predicting no change between like cases. The others' mean misses were: HISS 0.36 eV (17%), r²SCAN 0.39 eV (18%). At the Si and Ge of a channel, its barriers counted from H₂ in the gas were on average 0.33 eV too low (21%), and its energies to free an H atom 0.48 eV too high (18%). Some of the measured barriers count from H₂ dissolved in the oxide, which could move that first error by 0.1 eV (6%) either way. Those are all in Si, SiGe, SiC or SiO₂, and no other material's, passivant's or step's energy was checked."], "members": [{"member": "at a depth of 1.5 Å (O182, which was bonded to three Al)", "HSE06": -0.18, "HISS": -0.17, "r²SCAN": -0.14}, {"member": "at a depth of 2.6 Å (O202, which was bonded to three Al)", "HSE06": -1.16, "HISS": -1.21, "r²SCAN": -1.15}, {"member": "at a depth of 3.8 Å (O183, which was bonded to three Al)", "note": "In HSE06 the program warned that an end may lie above its minimum, which would make the barrier from it too low. In HSE06 the path dips at least 0.09 eV under its end on that side of the top, so the barrier from that dip is higher. The two paths differ in whether Al101–O190 changes, so some of the functionals' spread may come from that.", "HSE06": -0.2, "HISS": -0.17, "r²SCAN": -0.29}, {"member": "at a depth of 6.1 Å (O155, which was bonded to three Al)", "HSE06": -0.72, "HISS": -0.77, "r²SCAN": -0.73}], "agreement": {"margin": 0.05, "all methods": {"on_each_member's_sign": {"agree": 4, "disagree": 0}, "on_each_pair's_order": {"agree": 5, "disagree": 0, "too_close_to_tell": 1}}, "HISS against HSE06": {"on_each_member's_sign": {"agree": 4, "disagree": 0}, "on_each_pair's_order": {"agree": 5, "disagree": 0, "too_close_to_tell": 1}, "mean_difference": -0.015, "mean_absolute_difference_as_percent_of_the_mean_size": 6.2, "mean_absolute_difference_in_changes_between_members_as_percent_of_their_mean_size": 8.7}, "r²SCAN against HSE06": {"on_each_member's_sign": {"agree": 4, "disagree": 0}, "on_each_pair's_order": {"agree": 5, "disagree": 0, "too_close_to_tell": 1}, "mean_difference": -0.0125, "mean_absolute_difference_as_percent_of_the_mean_size": 6.6, "mean_absolute_difference_in_changes_between_members_as_percent_of_their_mean_size": 11.8}}}]}